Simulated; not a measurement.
{"fragment": "Al(N(CH3)3)", "formula": "AlC3H9N", "face": "Pt(111)", "about": "Part of a network of reactions for the thermal atomic layer deposition of Pt on itself. The slab was cut from the crystal at rev-vdW-DF2's lattice (a = 3.954 Å), and is 6.8 Å thick, with its lowest 50% of atoms held. In rev-vdW-DF2's tests of this slab with Cl, CO and an adatom, a finer k-mesh than the energies' moved an energy of adsorption by up to 0.02 eV (1.5%), a wider cell (where the site was the same) by 0.03 eV (1.7%), and more held layers by 0.04 eV (2.7%), where the percentages are of those energies' mean size.", "method": "Plane-wave PAW DFT. rev-vdW-DF2 made the structures and vibrations, from starts that learned potentials proposed, and r²SCAN+rVV10, optB88-vdW and RPBE are single points on those structures. optB88-vdW is close kin to rev-vdW-DF2, so their agreement shows little, and RPBE has no dispersion, so it binds large fragments too weakly. A star marks what is adsorbed. Each fragment is alone in its cell on a clean face, where a film that grows is crowded and rough. Energies are electronic, with no zero-point energy unless they say so. The slab is Pt76, with its lowest 38 atoms held, in a cell of 1.29 nm² by 25 Å, with a dipole correction. Its k-mesh is 2×2 shifted for structures and 3×3 shifted for energies, which are extrapolated from a Gaussian smearing of 0.2 eV. Each energy had a search for lower electronic states. rev-vdW-DF2's also tested for a magnet, and the other methods have spin only where it found one. Free molecules and solids were relaxed in rev-vdW-DF2 too, in cells and meshes of their own, and each method has one cutoff for them and the slab. Atoms count as bonded within 1.22 times the sum of their covalent radii plus 0.1 Å, and hollows of different stacking aren't told apart. Wavenumbers are with the slab held still, so by the reduced mass the stretch of a bond to one of its atoms is too low, by up to about half where that atom is much the lighter.", "search": "The learned potential PET-MAD relaxed 112 starts, which were made by docking it at random sites. It then tried 96 changes to the lowest. Another learned potential relaxed 144 more starts. DFT relaxed 5 of the proposed structures.", "known_errors": ["Against 9 binding energies of H, O and small molecules on Ru, Rh and Ir, derived from measurements, the mean absolute error was 0.33 eV (29% of the mean size) in rev-vdW-DF2, 0.49 (43%) in r²SCAN+rVV10, 0.33 (29%) in optB88-vdW and 0.29 (25%) in RPBE. In rev-vdW-DF2, all of them were too strong. RPBE's error is mostly that of NH₃ and two alkanes, which it binds too weakly or not at all. In rev-vdW-DF2, 7 differences between them of over 0.2 eV (0.61 on average) were 25% off, and 100% had the right sign. So rev-vdW-DF2 missed our pass mark (0.2 eV and 25%, with differences under 50% off and 85% right in sign). Trends between faces are barely tested. No measured case had a halogen, a precursor or a large ligand, or was on Mo or a compound.", "In all 26 whole reactions that were checked against tabulated enthalpies (of metal halides, carbonyls and RuO₄), all four methods put the way from the gaseous precursor to the film too far uphill, by a mean 1.6 to 1.9 eV a molecule (47% to 57% of the mean size). Their spread doesn't show this error, and how it's shared among the steps is unknown.", "A random 75 early fragments were searched again, about three times as hard and from another seed. In rev-vdW-DF2 that found a state over 0.1 eV lower (3% of a mean formation energy) in 6 of them, by at most 0.8 eV. The larger ones among them had had about 50 to 65 starts on PET-MAD, where later ones have 112."], "formation_energy_eV": {"reaction": "Al(solid) + 3 CH4(g) + NH3(g) → Al(N(CH3)3)* + 3 H2(g)", "rev-vdW-DF2": -1.02, "r²SCAN+rVV10": -1.05, "optB88-vdW": -1.18, "RPBE": 0.55, "range": "1.73 eV, 182% of their mean size (0.16 eV without RPBE)", "signs": "differ, but only by RPBE's"}, "in_rev-vdW-DF2": {"bonded": "Al to 3 Pt", "bonds_to_the_slab_Å": {"Al1–Pt(s)": [2.37, 2.37, 2.37]}, "own_bonds_Å": {"Al1–N6": 1.98, "C2–N6": 1.49, "N6–C7": 1.49, "N6–C11": 1.49}, "bader_charge_e": 2.08, "bader_charges_e": {"Al1": 2.07, "C2": 0.27, "N6": -1.18, "C7": 0.27, "C11": 0.27}, "work_function_eV": {"clean": 5.95, "with_it": 3.82}, "d_band_centre_of_the_bonded_atoms_when_clean_eV": -2.18, "largest_move_of_a_slab_atom_Å": 0.14, "wavenumbers_cm-1": "29 32 55 147 153 155 230 268 268 278 279 402 405 410 568 789 972 973 1038 1083 1084 1225 1225 1228 1397 1397 1426 1431 1431 1435 1455 1455 1462 2935 2936 2939 3019 3020 3020 3039 3040 3040", "structure_Å": "Al1 0.00 0.00 1.64; C2 -0.63 -1.31 4.06; H3 -0.02 -2.15 3.67; H4 -1.65 -1.40 3.65; H5 -0.66 -1.35 5.16; N6 -0.03 -0.02 3.61; C7 1.37 0.10 4.11; H8 1.38 0.09 5.21; H9 1.80 1.04 3.74; H10 1.97 -0.73 3.72; C11 -0.86 1.13 4.08; H12 -0.42 2.06 3.71; H13 -0.89 1.13 5.18; H14 -1.87 1.03 3.67; Pt(s) -1.74 -0.20 0.04; Pt(s) 1.04 -1.41 0.04; Pt(s) 0.69 1.61 0.04"}, "run_times": ["a search for a fragment's poses with the learned potential PET-MAD (90 atoms): 676 s on 16 vCPUs (AMD EPYC).", "relaxations with a learned potential, and not DFT (90 atoms): 17 s on one shared H100.", "rev-vdW-DF2 relaxation of a slab, 6 runs (76 to 90 atoms): 85 to 811 s each on 16 vCPUs (AMD EPYC, Intel Xeon).", "rev-vdW-DF2 single point on a slab, with a search for lower electronic states, 3 runs (76 to 90 atoms): 26 to 509 s each on 16 vCPUs (AMD EPYC).", "r²SCAN+rVV10 single point on a slab, with a search for lower electronic states, 2 runs (76 to 90 atoms): 201 to 497 s each on 16 vCPUs (AMD EPYC, Intel Xeon).", "optB88-vdW single point on a slab, with a search for lower electronic states, 2 runs (76 to 90 atoms): 106 to 138 s each on 16 vCPUs (AMD EPYC).", "RPBE single point on a slab, with a search for lower electronic states, 2 runs (76 to 90 atoms): 88 to 101 s each on 16 vCPUs (AMD EPYC, Intel Xeon).", "rev-vdW-DF2 force constants of an adsorbate by finite differences in the DFT code, 3 runs (90 atoms): 749 to 1,612 s each on 16 vCPUs (AMD EPYC, Intel Xeon)."]}